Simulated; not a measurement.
{"film": "amorphous In–Ga–Zn oxide (In:Ga:Zn = 1:3:6)", "defect": "one added H", "series": "Added H atoms in amorphous In–Ga–Zn oxide (In:Ga:Zn = 1:3:6), from site to site", "method": "Plane-wave PAW DFT in our DFT code, at the one k-point (¼, ¼, ¼) and at the film's own fixed lattice. r²SCAN found the structures, with the middle of a smooth cutoff at 330 eV in the searches and then at 540 eV. HSE06, DD-PBE0 and HISS are single points at those structures, at 510 eV. DD-PBE0 has 1/ε∞ = 0.288 of exact exchange, by the film's calculated ε∞, and HISS is a double range-separated hybrid. An even number of electrons was relaxed without spin, and then tested for a lower magnetic state in r²SCAN, but in the hybrids only at saddles with a narrow gap. \"HSE06, relaxed\" is no single point, but has each structure converged again in HSE06. At each charge DFT relaxed starting structures about the site, and for a full shell that stayed there a learned potential proposed more. The lowest form at the site was taken, which needn't be the lowest in the cell. Where hops were searched, it then settled, step by step, into any lower minimum that it reaches with its electrons kept, either over less than 0.2 eV or, if that minimum is no hop away, by a way no higher than its lowest hop. Values are for the settled form unless they say otherwise. H was searched throughout one sphere, of radius 3.5 Å about an O, so its forms lie at different places. At +1 it's a hydroxyl. At −1 it was searched as H⁻ on metal, and separately as a hydroxyl beside two electrons that metals trap within 4.2 Å of the H, and a level takes the lower of those in each method unless it says otherwise. That second search mostly began by drawing two metals together as the O between them made way. It had no learned potential, hops or settling, so how fast its form arises is unknown, and charge 0 wasn't started from it. A formation energy has the Fermi level at the conduction edge, counts O from ½O₂ and H from ½H₂ at rest, and has Kumagai and Oba's correction for a charge's images. A level (q/q′) is the Fermi level at which those charges tie. Levels are counted from the same method's conduction edge in the perfect cell, with its atoms at rest, so a negative one is in the gap and a positive one in the band. That edge is at Γ, from a 2×2×2 mesh. Electrons that spread over more than a quarter of the atoms are the band's, and give no value. Atoms' shares and charges, lengths and harmonic wavenumbers are r²SCAN's. A free energy adds the ideal gas and three modes for each atom that comes or goes, and no other change in the film's vibrations or edges. To see whether the glass itself had relaxed, each full shell's form was undone, with any missing O put back in the best of up to 25 holes. A form one hop away wasn't, and may include such a gain. It's the end of one of the lowest few hops, and others may end lower. In, Ga and Zn count as bonded to O within 2.65, 2.35 and 2.5 Å, and to H within 2.45, 2.2 and 2.25. A bond to O is broken or made if it passes that by 0.15 Å on both sides. Coordinates are in Å from the O, the vacant site, the H or the middle of two H.", "film's_making": "The film is modelled by 8 cubic, periodic and stoichiometric cells of 154 atoms, with no surface and no hydrogen of their own. A learned potential cooled each from a melt, at 10 K/ps from 1,900 to 700 K, at no pressure. r²SCAN relaxed the cells to zero pressure, though a cube keeps a shear stress of about 1 GPa, and aged them: it put a vacancy (neutral, and +2) or a proton at each O, or a hydride beside each metal atom, relaxed, undid that and relaxed again, and kept any form that was over 0.04 eV lower with no O–O or metal–metal bond. A wider search can still find lower ones. A sputtered or ALD film isn't made so, and its structure may differ.", "known_errors": "At 34 sites r²SCAN's search was repeated with twice the effort and another seed. Of their 60 forms, 49 kept their energy within 0.05 eV. Seven came out lower, by up to 0.4 eV (about 30% of r²SCAN's gap), and four higher, by up to 0.75. Forms in five compositions were relaxed again in cells eight times as large, in r²SCAN at the lower cutoff and with no new search. Some bare vacancies then gave their electrons to the band, and fell by 0.4 to 1.5 eV (30% of r²SCAN's gap or more), so the small cell can hold forms that a film wouldn't. They were all three neutral ones whose filled level lay within 0.3 eV of the conduction edge, three of 13 from there to 0.7, and seven of nine at +1 within 0.6, but none of 13 deeper forms. With electrons kept at the defect, 39 levels moved by 0.05 eV (root mean square; 4% of that gap), and 81 formation energies by 0.06, but 20 others, in which more than five atoms move over 0.5 Å, by 0.18 (15%). At the same structures, 16 r²SCAN levels differed in VASP by 0.04 eV, and 40 formation energies by 0.07 (root mean squares; 3 and 5% of the gap). From each method's conduction edge, 29 levels lay on average 0.57 eV higher in r²SCAN than in the RPA with G₀W₀'s edge, and 0.40 higher in HSE06 (19 and 14% of G₀W₀'s gap). DD-PBE0's and HISS's differed from the RPA's by 2 and 5% of it (root mean squares), though their gaps are 17% wider. Those tests were made before the hydroxyl was searched at −1. With about twice the starts its energy stayed within 0.05 eV at 17 of 24 sites, fell at six, by up to 0.3 eV (about 25% of r²SCAN's gap), and rose at one, by 0.4. A site then also starts from the whole cell's other minima, which lowered about one in eight, by a median of 0.3 eV and up to 1.2. Others may be missed by as much. In cells eight times as large, 20 forms with two electrons trapped beside one H were relaxed again too. Five of the nine whose filled level lay over r²SCAN's conduction edge or within 0.3 eV of it gave them to the band, but none of 11 deeper ones. With their electrons kept, their levels moved by 0.05 eV (root mean square; 3% of r²SCAN's gap). With the hydroxyl, 13 r²SCAN levels differed in VASP by 0.02 eV (2% of the gap), and 11 lay on average 0.57 eV over the RPA's, HSE06's 0.36 over, DD-PBE0's 0.04 under and HISS's 0.06 over (19, 12, 1 and 2% of G₀W₀'s gap). The correction for images puts its whole charge at the H, which by a model of two point charges lowers its level by about 0.02 eV.", "lab_check": "We found no measured thermodynamic level or formation energy of this defect in an amorphous film, so those and their trends with composition are unchecked. r²SCAN and HSE06 make H a shallow donor in crystalline ZnO, In₂O₃ and β-Ga₂O₃, as H or muonium is observed to be, while DD-PBE0 and HISS put its (+1/−1) level 0.3 eV under β-Ga₂O₃'s conduction edge. In dense amorphous InGaZnO₄ each method makes the lowest H⁺ stabler than the lowest H⁻ up to the conduction edge, in all eight cells, and in HSE06 no neutral atom was stable at any of 58 sites, as measured carriers and muons imply. A hydroxyl beside two trapped electrons, which was searched after that check, is stabler than the cell's lowest H⁺ at the edge in one of them in DD-PBE0 and HISS, and in none in r²SCAN or HSE06. With no bar set, H⁻'s filled level there (at the 50 or so sites where it stood out from the valence band) was on average 27% shallower in HSE06 than a measured state that grows with H but may be OH's, and 3 to 6% deeper in HISS and DD-PBE0. Five of hydrogen's harmonic wavenumbers in crystalline ZnO and In₂O₃ were 5.3% from measured ones in r²SCAN (root mean square, with the stretches' anharmonicity taken out), which just misses our bar of 5%. HSE06's gap of amorphous InGaZnO₄ is 21% under measured ones, and DD-PBE0's and HISS's are 8 to 9% over.", "cell": {"atoms": "In7 Ga21 Zn42 O84", "side_Å": 12.59, "film's_density_g/cm³": 5.44}, "site": "cell 7, site 91, an O that was chosen at random, apart from its cell's others", "cell's_gap_eV": {"r²SCAN": 1.67, "HSE06": 2.87, "DD-PBE0": 3.94, "HISS": 3.77, "HSE06, relaxed": 2.91}, "calculated_static_permittivity_in_the_correction": 11.7, "charges": [{"charge": "+1", "starting_structures": "54, of which 13 went to another place or bonding", "hydrogen_is": "a hydroxyl", "hydrogen": [{"nearest_O_Å": 0.971, "next_O_Å": 2.5, "between_those_O_Å": 3.31, "nearest_O's_metals": "Zn at 1.99 Å (4 O), Zn at 2.01 Å (4 O), Zn at 2.04 Å (4 O)", "Bader_charge_e": 0.61}], "from_the_chosen_site_Å": 3.18, "film's_change": {"furthest_move": "O by 1.51 Å", "move_over_0.5_Å": "3 O", "bonds_broken": "1 In–O and 3 Zn–O", "bonds_made": "1 In–O and 1 Zn–O"}, "atoms_within_3.5_Å_xyz": "H 0.00 0.00 0.00; O 0.42 -0.06 -0.87; Zn 1.72 -1.60 -0.78; O 0.52 -0.05 2.44; Zn -0.86 -0.45 -2.35; Zn 0.77 1.73 -1.77; O 0.98 -2.60 0.63; O -2.42 -0.96 -1.37; Ga 1.26 -1.75 2.27; O 2.29 2.25 0.80; O 0.00 3.29 -0.86; O 3.32 -0.34 -0.75; O -0.39 1.23 -3.25", "H's_wavenumbers_cm⁻¹": [3661, 880, 707], "formation_energy_eV": {"r²SCAN": -0.59, "HSE06": -0.41, "DD-PBE0": 0.01, "HISS": -0.21, "HSE06, relaxed": -0.4}, "of_which_the_images'_correction_in_r²SCAN_eV": 0.15, "to_add_for_a_free_energy_eV": {"for its H, against 0.05 bar of H₂": {"100 °C": 0.44}}}, {"charge": "0", "searched_without": "any start from the hydroxyl beside trapped electrons, which with one electron may be a form too, and the lowest", "starting_structures": "2, of which 1 trapped their charge elsewhere in the film and 1 gave electrons to the conduction band", "no_form": "r²SCAN found none here, and the hybrids weren't tried."}, {"charge": "−1", "searched_as": "H⁻ on metal", "starting_structures": "45, of which 5 went to another place or bonding", "hydrogen_is": "H on metal", "hydrogen": [{"nearest_O_Å": 2.66, "its_metals": "Zn at 1.68 Å (3 O), Zn at 1.72 Å (4 O)", "Bader_charge_e": -0.42}], "from_the_chosen_site_Å": 2.56, "film's_change": {"furthest_move": "Zn by 0.95 Å", "move_over_0.5_Å": "1 Zn and 1 O", "bonds_broken": "1 Zn–O"}, "atoms_within_3.5_Å_xyz": "H 0.00 0.00 0.00; Zn 0.76 -1.47 -0.26; Zn 0.12 0.79 -1.53; O 0.53 -1.46 -2.16; O -0.49 2.59 -0.61; O 0.08 -0.61 2.88; O 2.76 -0.98 -0.45; O 2.02 1.80 1.25; Zn 2.85 1.07 -0.31; Zn -1.35 -1.52 -2.31; O 0.43 -2.95 0.92; O 1.90 1.57 -1.92; O -1.13 0.48 -3.01; Zn 0.65 3.07 0.89; In 1.87 0.52 2.82; O -2.85 -1.54 -1.13", "H's_wavenumbers_cm⁻¹": [1414, 1190, 517], "highest_filled_Kohn–Sham_level_with_over_8%_on_H,_where_near_or_over_the_valence_edge_eV": {"r²SCAN": -0.97, "HSE06": -2.09, "DD-PBE0": -3.15, "HISS": -2.91, "HSE06, relaxed": -2.1}, "formation_energy_eV": {"r²SCAN": 0.71, "HSE06": 0.54, "DD-PBE0": 0.1, "HISS": 0.24, "HSE06, relaxed": 0.52}, "of_which_the_images'_correction_in_r²SCAN_eV": 0.11, "to_add_for_a_free_energy_eV": {"for its H, against 0.05 bar of H₂": {"100 °C": 0.31}}}, {"charge": "−1", "searched_as": "a hydroxyl beside two trapped electrons", "starting_structures": "89, of which 17 went to another place or bonding, 23 gave electrons to the conduction band and 1 trapped their charge elsewhere in the film", "hydrogen_is": "a hydroxyl", "hydrogen": [{"nearest_O_Å": 0.973, "next_O_Å": 2.1, "between_those_O_Å": 2.97, "nearest_O's_metals": "Zn at 1.97 Å (4 O), Zn at 2.10 Å (3 O), Zn at 2.12 Å (4 O)", "Bader_charge_e": 0.61}], "trapped_electrons": {"of_the_highest_filled_level": "Zn with 3 O has 18% (and gains 0.50 e), Zn with 3 O has 16% (and gains 0.38 e), Zn with 4 O has 9% (and gains 0.18 e)", "closest_of_those_metals": "Zn–Zn at 2.42 Å, against 2.77 in the perfect film"}, "from_the_chosen_site_Å": 3.01, "film's_change": {"furthest_move": "O by 1.92 Å", "move_over_0.5_Å": "2 O and 3 Zn", "bonds_broken": "4 Zn–O", "bonds_made": "1 In–O and 2 Zn–O"}, "atoms_within_3.5_Å_xyz": "H 0.00 0.00 0.00; O 0.28 -0.10 -0.93; O 0.45 -0.34 2.03; Zn 0.60 1.38 -2.18; Zn 1.43 -1.83 -1.37; Zn -0.60 -1.05 -2.59; Ga 1.18 -2.05 1.85; O 0.92 -2.87 0.20; O 2.39 2.03 0.49; In 2.31 0.75 2.07; O -2.48 2.01 0.56; O -0.06 3.00 -1.25; O 3.18 -0.69 -1.16; O -2.43 -1.38 -2.03", "H's_wavenumbers_cm⁻¹": [3588, 815, 601], "trapped_electrons'_Kohn–Sham_level_eV": {"r²SCAN": -0.09, "HSE06": -0.68, "DD-PBE0": -1.6, "HISS": -1.11, "HSE06, relaxed": -0.75}, "formation_energy_eV": {"r²SCAN": 0.21, "HSE06": -0.02, "DD-PBE0": -0.45, "HISS": -0.3, "HSE06, relaxed": -0.05}, "of_which_the_images'_correction_in_r²SCAN_eV": 0.09, "to_add_for_a_free_energy_eV": {"for its H, against 0.05 bar of H₂": {"100 °C": 0.42}}, "relaxed_at_+1,_in_r²SCAN_at_the_lower_cutoff": {"over_the_form_given_at_+1_eV": 0.0, "film's_furthest_atom_from_its_first_place_Å": 1.51}}], "level_(+1/−1)_from_the_conduction_edge_eV": {"r²SCAN": 0.4, "HSE06": 0.19, "DD-PBE0": -0.23, "HISS": -0.05, "HSE06, relaxed": 0.18}, "that_level_with_each_form_at_−1_eV": {"searched as H⁻ on metal": {"r²SCAN": 0.65, "HSE06": 0.48, "DD-PBE0": 0.04, "HISS": 0.22, "HSE06, relaxed": 0.46}, "searched as a hydroxyl beside two trapped electrons": {"r²SCAN": 0.4, "HSE06": 0.19, "DD-PBE0": -0.23, "HISS": -0.05, "HSE06, relaxed": 0.18}}, "stable_charge_at_the_conduction_edge,_before_any_hop": {"r²SCAN": "+1", "HSE06": "+1", "DD-PBE0": "−1", "HISS": "−1", "HSE06, relaxed": "+1"}, "those_methods_agree_on_it": false, "notes": ["At charge +1, the film doesn't go back once the defect is undone, but in r²SCAN stays 0.31 eV over where it began.", "In the second form at −1, in r²SCAN, the highest filled level lies over the conduction edge or within 0.3 eV of it, so in a larger cell the band may take its electrons."], "note_on_the_runs": "A run of rough relaxations has up to four, with the time of all and the steps of the longest.", "run_times": ["rough r²SCAN relaxations of a search, in our DFT code, 31 runs (154 to 155 atoms): 41 to 486 s each on 8 vCPUs (AMD EPYC).", "relaxations with a learned potential, and not DFT, 2 runs (155 atoms): 3 to 4 s each on one shared H100.", "r²SCAN relaxation and single point, in our DFT code, 4 runs (154 to 155 atoms): 193 to 283 s each on 8 vCPUs (AMD EPYC, Intel Xeon).", "single points in HSE06, DD-PBE0, HISS, with the search for lower states, in our DFT code, 3 runs (154 to 155 atoms): 40 to 50 s each on one H200.", "HSE06 relaxation and single point, in our DFT code, 3 runs (154 to 155 atoms): 20 to 24 s each on one H200.", "r²SCAN force constants by finite differences, in our DFT code, 3 runs (155 atoms): 227 to 1,038 s each on 8 vCPUs (AMD EPYC, Intel Xeon).", "the molecule H₂ in each method, in our DFT code (2 atoms): 46 s on one H200.", "rough r²SCAN relaxations of a search, in our DFT code, 25 runs (154 to 155 atoms): 143 to 1,924 s each on 4 vCPUs (AMD EPYC, Intel Xeon).", "single points in HSE06, DD-PBE0, HISS, with the search for lower states, in our DFT code (155 atoms): 1,669 s on 16 vCPUs (Intel Xeon).", "HSE06 relaxation and single point, in our DFT code (155 atoms): 964 s on 16 vCPUs (Intel Xeon).", "r²SCAN relaxation and single point, in our DFT code (154 atoms): 21 s on one H200.", "single points in r²SCAN, HSE06, DD-PBE0, HISS, with the search for lower states, in our DFT code (154 atoms): 91 s on one H200.", "single points in HSE06, with the search for lower states, in our DFT code (154 atoms): 38 s on one H200."]}